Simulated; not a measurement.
{"formula": "Rb3Ta(O2)4", "space_group": "I-42m", "property": "elastic stiffness", "method": {"name": "r²SCAN, from the stresses under strains of about 1% with the atoms relaxed, at 0 K", "program": "dft", "known_error": "In our tests of r²SCAN on semiconductors and insulators without moments, the bulk modulus was typically 6% from the measured one (167 crystals), and the shear modulus 4%, mostly too high (57)."}, "notes": ["The constants are the independent ones, in Voigt's notation, with x along a and y in the plane of a and b.", "The first three moduli are a polycrystal's, as Hill's means of Reuss's and Voigt's bounds, and they give the sound speeds and the Debye temperature. The hydrostatic bulk modulus is a single crystal's, in the limit of zero pressure. The minimum conductivity is Cahill's estimate of what vibrations alone would carry in the same solid fully disordered, at high temperature, and isn't the crystal's.", "An elastically stable crystal can still have unstable vibrations.", "The values leave out spin–orbit coupling.", "The remaining notes are on the crystal's structure and ground state.", "In a wide-gap oxide of Ti, V, Nb, Ta, Mo or W, the gap in r²SCAN is typically 0 to 15% below the measured edge of absorption, by our tests."], "values": {"bulk_modulus_GPa": 34.2, "shear_modulus_GPa": 15.8, "young_modulus_GPa": 41.1, "poisson_ratio": 0.3, "elastically_stable": true, "elastic_constants_GPa": {"C11": 77.9, "C12": 25.4, "C13": 15.9, "C33": 48.8, "C44": 11.0, "C66": 13.5}, "density_g_per_cm3": 4.67, "hydrostatic_bulk_modulus_GPa": 33.0, "bulk_modulus_bounds_GPa": [33.0, 35.4], "shear_modulus_bounds_GPa": [14.7, 16.9], "universal_anisotropy_index": 0.85, "bulk_over_shear_modulus": 2.17, "young_moduli_along_x_y_z_GPa": [67.1, 67.1, 43.9], "linear_compressibilities_along_x_y_z_per_TPa": [7.25, 7.25, 15.8], "longitudinal_sound_speed_km_per_s": 3.44, "transverse_sound_speed_km_per_s": 1.84, "mean_sound_speed_km_per_s": 2.05, "debye_temperature_K": 239, "minimum_lattice_thermal_conductivity_W_per_m_K": 0.61}, "structure": {"cell": {"a": 7.096, "c": 7.977}, "sites": [["Rb", "2a", 0, 0, 0], ["Rb", "4d", 0, 0.5, 0.25], ["Ta", "2b", 0, 0, 0.5], ["O", "8i", 0.135, 0.135, 0.3153], ["O", "8i", 0.2045, 0.2045, 0.4809]], "relaxed_in": "r²SCAN", "starting_structure": "a calculated one from the Materials Project"}, "ground_state": {"method": "r²SCAN", "program": "dft", "energy_above_hull_meV_per_atom": 96, "magnetic_order": "none"}, "run_times": {"this_property": ["r²SCAN relaxation in a fixed cell for the elastic constants, 5 runs (12 atoms, 5×5×5 k-mesh): from 19 s (2 steps) to 58 s (6 steps) on 4 vCPUs (Intel Xeon), summing to 3.6 min."]}}